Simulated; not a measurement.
{"reaction": "PdMe2(PMe3)2 → PdMe2(PMe3) + PMe3", "what": "Loss of PMe3 from dimethylbis(trimethylphosphine)palladium as a neutral molecule, in the gas", "ligands": {"Me": "methyl", "PMe3": "trimethylphosphine"}, "about": "Each species is calculated as one uncharged molecule in vacuum, in its lowest form found, whatever its form in a real solid, liquid or vapour. Molecules are chosen to fill series, and some have never been made.", "series": ["Loss of PMe3 from MMe2(PMe3)2 as a neutral molecule, in the gas"], "method": {"program": "The DFT code, in Gaussian basis sets, with all electrons and scalar relativity (X2C).", "structures": "Shapes, conformers and spins were searched with the learned potential OrbMol-v2. The lowest few of each spin were then relaxed in PBE0-D3(BJ), which also gave the harmonic vibrations. That used x2c-TZVPPall on C and H, and the energies' basis on other atoms.", "energies": "Single points on those structures, each with a search for lower electronic states, in x2c-TZVPPall (quadruple zeta from K on) with added diffuse functions, and with no counterpoise correction. Open shells are unrestricted, and so is a singlet where that lowers it. Each species has the spin that is lowest in ωB97M-V, which is the main method. ωB97M(2) is a double hybrid. Its second-order term can fail badly for a partly filled d shell, above all in the first row.", "CCSD(T)": "On restricted Hartree–Fock orbitals, in x2c-TZVPPall, plus MP2's change on going to x2c-QZVPPall with added diffuse functions. Hf to Hg instead have cc-pwCVTZ-PP and cc-pwCVQZ-PP, with core potentials. The valence is correlated, with any shells just under it, and the rest is frozen. It isn't extrapolated to a complete basis.", "thermal_terms": "An ideal gas at 1 bar, of rigid rotors with PBE0-D3(BJ)'s unscaled harmonic vibrations. The entropy of modes under about 100 cm⁻¹ is damped by Grimme's formula. Only one conformer counts, so entropies and free energies of floppy molecules are rough. All the methods share these terms, and the spin–orbit shift.", "charges_and_bond_orders": "Intrinsic charges and spin populations come from the DFT code's own form of intrinsic atomic orbitals, and bond orders are Wiberg–Mayer indices in similar orbitals.", "spin_orbit_coupling": "Its shift is that of self-consistent two-component PBE0, in a triple-zeta basis with spin–orbit core potentials on heavy atoms. A light degenerate radical has its first-order lowering instead, and a free F, Cl or Br atom has its hydride's shift plus that lowering (an atom's from the DFT code's built-in PBE atom)."}, "check_against_measurements": "This reaction counts as unchecked, as the check had too few cases like it. On 25 measured binding enthalpies of neutral ligands (mostly CO on transition metals, and amines and ethers on group 13), ωB97M-V is off by a mean of 13 kJ/mol (12%), and misses the marks that were set beforehand.", "check_of_the_search": "Of 139 random reactions that were searched again, with 2.5 times the effort and other random starts, 0 of 263 species and 2 of 32 saddles came out over 4 kJ/mol lower. The largest fall in a barrier was 41 kJ/mol (13%). The reaction enthalpies moved by a mean of 0.1 kJ/mol (0.04%). That leaves out 1 whose repeat hadn't ended.", "products_less_reactants": {"enthalpy_at_298_K_kJ_per_mol": {"ωB97M-V": 141.6, "PBE0-D3(BJ)": 146.2, "r²SCAN-D4": 144.9, "ωB97M(2)": 154.7, "CCSD(T)": 147.3}, "agreement": "The 5 values agree on its sign. They span 13 kJ/mol, or 9% of ωB97M-V's.", "its_parts_kJ_per_mol": {"ωB97M-V electronic energy": 150.2, "spin–orbit shift": 0.0, "PBE0-D3(BJ) zero-point energy": -10.2, "heating to 298 K": 1.6}, "PBE0-D3(BJ)_entropy_at_298_K_J_per_mol_K": 201, "ωB97M-V_Gibbs_energy_at_1_bar_kJ_per_mol": {"298 K": 82, "500 K": 41, "700 K": 1}, "D3(BJ)_dispersion's_part_of_PBE0's_value_kJ_per_mol": 30.4}, "the_broken_bond_in_PBE0-D3(BJ)": {"ligand": "PMe3", "distances_Å": {"Pd–P": 2.292}, "bond_order": 0.44, "relaxed_force_constant_N_per_m": 142, "ligand's_intrinsic_charge_e": 0.22, "ligand's_Bader_charge_e": 0.24, "electronic_energy_to_part_the_unrelaxed_fragments_kJ_per_mol": 176, "their_relaxation_afterwards_kJ_per_mol": {"the rest": -20, "the ligand": -2}}, "ceilings_on_the_rate": {"method": "A rough ceiling, as no path was searched: the equilibrium constant, times the rate at which the two products would rejoin if every collision of hard spheres 5 Å across did so, and at most kT/h. A barrier to rejoining, a change of spin or the need to line up makes the real rate lower, perhaps by powers of ten. It's the forward rate alone, in the high-pressure limit, so a small molecule at a reactor's pressure can be far slower, and a surface far faster. The rates aren't checked against measurements, and an error of 10 kJ/mol changes one 8-fold at 300 °C. The methods share their entropies, whose error can be tenfold too, and isn't in the spread.", "200 °C": {"log10_of_the_rate_per_s": {"ωB97M-V": 4.6, "PBE0-D3(BJ)": 4.1, "r²SCAN-D4": 4.3, "ωB97M(2)": 3.2, "CCSD(T)": 4.0}, "spread_across_methods_in_powers_of_ten": 1.4, "in_ωB97M-V": {"set_by": "the products' parting", "ΔH_kJ_per_mol": 139, "log10_of_the_prefactor_of_exp(−ΔH/RT)_per_s": 20.0}}, "300 °C": {"log10_of_the_rate_per_s": {"ωB97M-V": 7.3, "PBE0-D3(BJ)": 6.9, "r²SCAN-D4": 7.0, "ωB97M(2)": 6.1, "CCSD(T)": 6.8}, "spread_across_methods_in_powers_of_ten": 1.2, "in_ωB97M-V": {"set_by": "the products' parting", "ΔH_kJ_per_mol": 138, "log10_of_the_prefactor_of_exp(−ΔH/RT)_per_s": 19.9}}, "400 °C": {"log10_of_the_rate_per_s": {"ωB97M-V": 9.1, "PBE0-D3(BJ)": 8.8, "r²SCAN-D4": 8.9, "ωB97M(2)": 8.1, "CCSD(T)": 8.7}, "spread_across_methods_in_powers_of_ten": 1.0, "in_ωB97M-V": {"set_by": "the products' parting", "ΔH_kJ_per_mol": 137, "log10_of_the_prefactor_of_exp(−ΔH/RT)_per_s": 19.7}}}, "species": [{"species": "PdMe2(PMe3)2", "name": "dimethylbis(trimethylphosphine)palladium", "formula": "C8H24P2Pd", "spin": "singlet", "spins_tried": ["singlet", "triplet"], "starts_relaxed": {"by the learned potential": 38, "by DFT, until clearly higher": 6}, "in_PBE0-D3(BJ)": {"bonds_to_the_centre": [{"ligand": "Me", "count": 2, "distances_Å": {"Pd–C": 2.091}, "bond_order": 0.55, "relaxed_force_constant_N_per_m": 180, "ligand's_intrinsic_charge_e": -0.39}, {"ligand": "PMe3", "count": 2, "distances_Å": {"Pd–P": 2.291}, "bond_order": 0.44, "relaxed_force_constant_N_per_m": 143, "ligand's_intrinsic_charge_e": 0.22}], "angles_degrees": {"C–Pd–C": [83], "C–Pd–P": [86, 169], "P–Pd–P": [105]}, "centre's_charge_e": {"intrinsic": 0.35, "Bader": 0.12}, "dipole_moment_D": 5.38, "highest_filled_level_eV": -5.55, "orbital_gap_eV": 5.15, "zero_point_energy_kJ_per_mol": 793.1, "entropy_at_298_K_J_per_mol_K": 590, "strongest_harmonic_infrared_bands_[cm⁻¹,km/mol]": [[958, 270], [976, 98], [3021, 147], [3050, 101], [3095, 79]], "atoms_Å": "Pd 0.000 0.000 0.000; C -0.683 1.942 -0.366; H -1.188 2.314 0.527; H -1.420 1.886 -1.173; H 0.074 2.679 -0.652; C -1.772 -0.146 1.099; H -2.148 -1.155 1.291; H -2.555 0.409 0.581; H -1.597 0.338 2.065; C 3.063 -0.634 -1.861; P 1.797 0.565 -1.304; C 2.864 1.855 -0.578; C 1.328 1.290 -2.911; H 2.584 -1.440 -2.419; H 3.573 -1.067 -1.001; H 3.801 -0.150 -2.504; H 2.254 2.710 -0.288; H 3.339 1.458 0.320; H 3.636 2.178 -1.281; H 0.638 2.117 -2.751; H 2.204 1.642 -3.459; H 0.815 0.531 -3.504; C -0.801 -3.368 -0.023; P 0.387 -2.161 0.657; C 0.229 -2.412 2.457; C 1.961 -3.046 0.357; H -0.671 -3.423 -1.104; H -0.652 -4.361 0.408; H -1.816 -3.031 0.179; H -0.731 -2.025 2.796; H 1.017 -1.852 2.962; H 0.314 -3.468 2.719; H 1.933 -4.049 0.790; H 2.785 -2.492 0.807; H 2.146 -3.129 -0.714"}}, {"species": "PdMe2(PMe3)", "name": "dimethyl(trimethylphosphine)palladium", "formula": "C5H15PPd", "spin": "singlet", "spins_tried": ["singlet", "triplet"], "starts_relaxed": {"by the learned potential": 46, "by DFT, until clearly higher": 4}, "in_PBE0-D3(BJ)": {"bonds_to_the_centre": [{"ligand": "Me", "count": 1, "distances_Å": {"Pd–C": 2.014}, "bond_order": 0.83, "relaxed_force_constant_N_per_m": 213, "ligand's_intrinsic_charge_e": -0.16}, {"ligand": "Me", "count": 1, "distances_Å": {"Pd–C": 2.028}, "bond_order": 0.6, "relaxed_force_constant_N_per_m": 204, "ligand's_intrinsic_charge_e": -0.36}, {"ligand": "PMe3", "count": 1, "distances_Å": {"Pd–P": 2.331}, "bond_order": 0.42, "relaxed_force_constant_N_per_m": 119, "ligand's_intrinsic_charge_e": 0.2}], "angles_degrees": {"C–Pd–C": [86], "C–Pd–P": [94, 180]}, "centre's_charge_e": {"intrinsic": 0.33, "Bader": 0.16}, "dipole_moment_D": 4.79, "highest_filled_level_eV": -5.73, "orbital_gap_eV": 4.5, "zero_point_energy_kJ_per_mol": 487.5, "entropy_at_298_K_J_per_mol_K": 476, "strongest_harmonic_infrared_bands_[cm⁻¹,km/mol]": [[509, 49], [969, 132], [2982, 45], [3048, 42], [3087, 44]], "atoms_Å": "Pd 0.000 0.000 0.000; C 0.806 0.882 -1.621; H 1.235 1.855 -1.398; H 1.579 0.215 -2.011; H -0.006 0.989 -2.343; C 0.211 1.792 0.926; H -0.325 2.605 0.430; H 1.256 2.084 1.053; H -0.235 1.630 1.919; C 1.325 -2.990 -1.293; P -0.231 -2.066 -1.055; C -0.878 -1.985 -2.758; C -1.306 -3.342 -0.308; H 1.167 -3.913 -1.856; H 2.037 -2.360 -1.827; H 1.755 -3.230 -0.320; H -0.242 -1.327 -3.350; H -0.910 -2.972 -3.224; H -1.882 -1.559 -2.742; H -0.947 -3.584 0.692; H -1.323 -4.253 -0.911; H -2.322 -2.955 -0.220"}}, {"species": "PMe3", "name": "trimethylphosphine", "formula": "C3H9P", "smiles": "CP(C)C", "spin": "singlet"}], "run_times": ["search over shapes, conformers and spins, with the learned potential OrbMol-v2, 3 runs (13 to 35 atoms): 17 to 624 s each on 4 vCPUs (AMD EPYC).", "PBE0-D3(BJ) relaxations and vibrations, in the DFT code (35 atoms): 772 s on 16 vCPUs (AMD EPYC).", "single points in four functionals, with PBE0's charges and bond orders, in the DFT code (35 atoms): 333 s on 16 vCPUs (AMD EPYC).", "PBE0-D3(BJ) relaxations and vibrations, in the DFT code (22 atoms): 463 s on 8 vCPUs (AMD EPYC).", "single points in four functionals, with PBE0's charges and bond orders, in the DFT code (22 atoms): 543 s on 8 vCPUs (Intel Xeon).", "PBE0-D3(BJ) relaxations and vibrations, in the DFT code (13 atoms): 23 s on 4 vCPUs (AMD EPYC).", "single points in four functionals, with PBE0's charges and bond orders, in the DFT code (13 atoms): 56 s on 4 vCPUs (AMD EPYC).", "PBE0 single points without and with spin–orbit coupling, in the DFT code (35 atoms): 37 s on 16 vCPUs (AMD EPYC).", "CCSD(T) in a triple-zeta basis, and MP2 in a quadruple-zeta one, in the DFT code (35 atoms): 110 s on one H200.", "PBE0 single points without and with spin–orbit coupling, in the DFT code (22 atoms): 33 s on 8 vCPUs (AMD EPYC).", "CCSD(T) in a triple-zeta basis, and MP2 in a quadruple-zeta one, in the DFT code (22 atoms): 649 s on 32 vCPUs (AMD EPYC).", "PBE0 single points without and with spin–orbit coupling, in the DFT code (13 atoms): 5 s on 4 vCPUs (AMD EPYC).", "CCSD(T) in a triple-zeta basis, and MP2 in a quadruple-zeta one, in the DFT code (13 atoms): 18 s on 16 vCPUs (AMD EPYC).", "PBE0-D3(BJ) single points of the two unrelaxed fragments, in the DFT code (22 atoms): 41 s on 8 vCPUs (AMD EPYC)."]}